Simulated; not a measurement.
{"material": "amorphous La₅₀Nb₃₇Ta₁₃ oxide", "nominal_atomic_percent": {"La": 16.67, "Nb": 12.33, "O": 66.67, "Ta": 4.33}, "how_its_cells_were_made": "The learned potential PET-MAD-S 1.6 cooled 6 melts of about 101 atoms (starting temperature 3400 to 4200 K) at 75 to 93 K/ps, with its pressure corrected to DFT's, to 45% of their starting temperature, and then to 300 K in a few ps. VASP, in r²SCAN+rVV10 without spin, then relaxed each glass's atoms and volume at 0 K. Springs kept the hot anions from pairing. So fast a quench leaves more disorder than a real glass has, and the composition may really crystallise or unmix.", "cell": "Number 5 of 6. One cell's values scatter about the glass's.", "atoms_in_the_cell": {"La": 17, "Nb": 13, "O": 68, "Ta": 4}, "structure": {"method": "A learned potential's quench, last relaxed in r²SCAN+rVV10 by our DFT code.", "cubic_cell_side_angstrom": 11.419, "positions_angstrom": {"La": [[0.18, 1.76, 10.37], [4.55, 0.41, 11.35], [5.57, 2.75, 3.04], [3.1, 3.2, 8.13], [8.24, 0.44, 1.09], [4.84, 6.57, 4.05], [1.97, 10.63, 5.02], [0.25, 5.44, 0.43], [5.74, 8.63, 9.32], [5.55, 5.27, 0.48], [10.63, 2.85, 3.3], [10.51, 9.06, 11.37], [7.79, 2.91, 6.22], [10.79, 8.87, 6.81], [3.02, 8.18, 1.12], [8.42, 5.93, 3.11], [10.63, 5.17, 6.06]], "Nb": [[3.28, 6.27, 9.64], [8.35, 11.14, 8.59], [2.47, 2.61, 4.73], [11.33, 1.39, 7.04], [2.49, 7.46, 6.9], [6.56, 5.7, 7.59], [5.43, 11.02, 3.89], [6.72, 8.83, 1.95], [2.67, 3.42, 1.02], [7.67, 8.42, 5.65], [8.32, 11.33, 4.71], [1.97, 9.76, 9.56], [8.59, 3.77, 0.43]], "O": [[7.54, 6.7, 9.24], [6.68, 1.27, 10.9], [0.2, 9.14, 9.24], [5.4, 0.52, 2.19], [4.53, 2.92, 0.76], [9.32, 0.88, 3.47], [1.86, 1.44, 6.18], [1.38, 9.88, 0.03], [1.7, 3.54, 10.74], [1.76, 9.24, 6.96], [2.24, 10.06, 2.55], [6.39, 5.44, 5.79], [3.89, 7.75, 5.86], [5.44, 7.39, 1.79], [6.76, 1.27, 4.54], [10.88, 6.0, 3.78], [2.42, 5.73, 7.91], [8.71, 9.54, 7.69], [11.36, 11.15, 6.15], [3.97, 4.59, 9.95], [7.08, 3.91, 10.46], [6.01, 3.79, 7.93], [1.02, 6.9, 5.78], [3.13, 8.18, 8.69], [5.99, 4.96, 2.89], [6.59, 10.19, 5.34], [1.91, 0.09, 9.14], [0.46, 7.61, 1.71], [1.02, 3.73, 4.78], [4.86, 9.39, 3.27], [9.12, 9.65, 5.04], [10.05, 6.93, 10.71], [8.59, 0.55, 6.43], [4.59, 1.81, 9.3], [3.01, 5.22, 1.22], [10.86, 11.22, 1.23], [9.67, 2.13, 0.23], [8.41, 8.24, 1.61], [4.98, 6.35, 8.33], [8.49, 4.86, 7.66], [1.85, 6.86, 10.72], [10.56, 6.55, 8.05], [6.62, 7.83, 7.07], [7.82, 5.51, 0.84], [3.96, 0.55, 4.59], [0.3, 9.0, 4.34], [6.97, 7.75, 4.01], [3.77, 9.78, 10.54], [7.76, 1.75, 8.43], [10.35, 0.76, 8.54], [6.57, 10.76, 8.81], [6.33, 9.78, 0.4], [3.74, 3.48, 5.7], [4.54, 7.15, 10.8], [3.18, 2.84, 2.97], [0.81, 2.64, 8.25], [10.3, 2.64, 6.13], [0.87, 3.45, 1.76], [2.19, 1.15, 0.66], [9.89, 4.37, 10.24], [9.87, 4.47, 1.71], [1.1, 0.98, 3.4], [7.36, 10.46, 2.95], [9.07, 7.16, 5.72], [8.95, 10.71, 10.34], [2.59, 7.14, 3.36], [8.91, 4.15, 4.55], [7.58, 2.76, 1.66]], "Ta": [[9.31, 5.94, 9.27], [1.22, 11.4, 1.78], [0.73, 7.38, 3.6], [6.38, 2.46, 9.45]]}}, "density": {"method": "The volume that VASP's r²SCAN+rVV10 gave after the learned potential's quench.", "known_error": "It was 4% from the measured density (root mean square) in 45 oxide glasses and dense films.", "g_per_cm3": 6.0}, "thermal_conductivity": {"method": "Calculated by the harmonic theory of Allen and Feldman, in r²SCAN+rVV10 without spin, by our plane-wave PAW DFT code. That relaxed the cell's atoms again at its volume, to 0.003 eV/Å, and found its force constants by perturbation theory, at 500 eV and Γ. They were interpolated to 4×4×4 wavevectors, with the long-ranged forces of the Born charges. A mode's diffusivity sums its couplings to the others by the heat flux, and we gave that sum's delta function a Gaussian's standard deviation of 0.95 meV, which is four spacings of the lower half of the modes. The modes have Bose–Einstein statistics, and the structure is frozen at every temperature. Anharmonicity, the long free paths of sound waves, any electrons' heat and a film's interfaces are left out.", "known_error": "It usually reads low, and it failed its check on films. For about 55 bulk oxide glasses at room temperature, it gave a median 0.8 of the measured value, and 0.65 to 1.1 for eight in ten. About a quarter of those were measured as diffusivities, which we multiplied by our own heat capacities. For 19 oxide and nitride films the median was 0.8 too, but that range was 0.5 to 1.6, and it predicted the changes between one laboratory's films no better than assuming none. In–Zn and In–Ga–Zn oxides read 0.45 to 0.75, and no oxide of Hf or Zr could be checked. Other temperatures are nearly unchecked, and the cold values can be much lower still, as Si₃N₄'s was at 100 K.", "cautions": ["Some of these results are doubtful; see the notes after them."], "at_300_k_w_per_m_k": 0.715, "along_x_y_and_z_at_300_k_w_per_m_k": [0.68, 0.722, 0.744], "by_temperature_w_per_m_k": {"100 K": 0.395, "150 K": 0.518, "200 K": 0.606, "250 K": 0.67, "300 K": 0.715, "400 K": 0.773, "500 K": 0.805, "600 K": 0.824}, "notes_on_the_results": {"cautions": ["In this cell, some interpolated modes away from Γ are imaginary, and are left out."]}}, "dielectric_response": {"method": "Perturbation theory in r²SCAN+rVV10 by our DFT code, on a shifted 2×2×2 mesh, with the ions' part from the harmonic modes at Γ. One soft mode can dominate that part in a cell.", "known_error": "These weren't themselves checked against measurements. In 356 oxide cells both constants were a median 2% above those of a method in VASP, whose static constant erred by about 25% against measured oxides. That one was 1.6 to 1.8 times too high for five of nine films with much La or Zr, and only 0.4 to 0.6 of the four highest measured constants, those of Nb₂O₅, SrTa₂O₆, LaLuO₃ and a bismuth borate.", "electronic_dielectric_constant": 4.35, "static_dielectric_constant": 23.0, "mean_born_charges_e": {"La": 4.41, "Nb": 5.5, "O": -2.46, "Ta": 5.18}}, "run_times": ["r²SCAN+rVV10 relaxation, perturbation theory with a field and Allen–Feldman sums in our DFT code (102 atoms): 661 s on 16 vCPUs (AMD EPYC)."]}